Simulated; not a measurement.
{"material": "amorphous W₉₀Si₁₀", "nominal_atomic_percent": {"Si": 10.0, "W": 90.0}, "how_its_cells_were_made": "The learned potential PET-MAD-S 1.6 cooled 6 melts of about 100 atoms (starting temperature 3400 to 3800 K) at 37 to 42 K/ps, with its pressure corrected to DFT's, to 45% of their starting temperature, and then to 300 K in a few ps. VASP, in r²SCAN at one k-point, without spin, then relaxed each glass's atoms and volume at 0 K. So fast a quench leaves more disorder than a real glass has, and the composition may really crystallise or unmix.", "cell": "Number 5 of 6. One cell's values scatter about the glass's.", "atoms_in_the_cell": {"Si": 10, "W": 90}, "structure": {"method": "A learned potential's quench, relaxed in r²SCAN by VASP.", "cubic_cell_side_angstrom": 11.698, "positions_angstrom": {"Si": [[5.75, 3.0, 9.86], [0.01, 10.96, 4.09], [9.19, 4.58, 4.69], [7.53, 7.05, 1.5], [8.94, 1.3, 7.55], [1.53, 3.43, 4.65], [7.19, 8.9, 8.5], [6.81, 2.37, 6.97], [2.33, 2.12, 0.46], [1.84, 5.3, 6.2]], "W": [[2.14, 11.36, 0.54], [3.6, 6.48, 7.43], [4.16, 3.75, 3.47], [1.01, 8.85, 0.32], [5.7, 1.53, 4.78], [4.62, 1.5, 7.59], [9.67, 1.38, 10.09], [9.71, 0.45, 3.0], [9.61, 7.86, 8.76], [2.42, 11.61, 8.8], [3.25, 8.52, 1.76], [4.49, 3.43, 0.48], [6.76, 4.78, 0.11], [10.11, 7.52, 1.68], [10.03, 9.0, 4.04], [5.06, 7.93, 9.23], [2.78, 8.92, 7.71], [7.13, 0.39, 2.31], [7.81, 8.17, 10.94], [7.53, 10.38, 4.3], [5.0, 10.71, 3.83], [8.47, 9.01, 6.38], [5.09, 6.27, 5.18], [5.7, 8.84, 6.21], [5.62, 8.22, 3.11], [10.2, 9.04, 11.2], [3.82, 3.81, 6.13], [11.5, 1.56, 5.4], [11.66, 6.6, 10.71], [1.06, 1.3, 2.83], [5.81, 5.59, 2.65], [2.77, 6.19, 3.81], [5.03, 10.58, 8.51], [2.45, 10.79, 3.27], [8.82, 11.39, 0.12], [11.26, 4.38, 6.02], [11.54, 11.26, 10.7], [3.89, 11.12, 6.18], [0.56, 9.24, 9.29], [11.09, 6.08, 3.67], [11.35, 0.22, 8.05], [1.75, 2.01, 7.16], [10.96, 3.76, 10.58], [7.01, 0.7, 9.23], [9.17, 10.54, 8.81], [4.85, 10.7, 1.19], [11.13, 9.23, 6.95], [8.54, 4.96, 2.4], [10.02, 6.77, 6.13], [3.29, 3.02, 9.34], [11.29, 1.56, 0.76], [0.92, 8.56, 3.18], [8.21, 3.5, 9.63], [3.32, 8.62, 4.87], [6.98, 11.42, 6.73], [2.53, 7.17, 10.32], [6.67, 1.64, 0.05], [8.37, 1.79, 4.91], [11.06, 4.71, 1.25], [7.23, 5.98, 9.38], [7.21, 6.65, 6.82], [1.29, 6.51, 1.47], [10.18, 5.4, 8.6], [5.39, 7.92, 0.26], [6.69, 4.17, 4.94], [11.18, 10.46, 1.68], [7.95, 7.16, 4.16], [9.8, 11.28, 5.82], [10.84, 3.12, 3.32], [6.63, 2.96, 2.43], [0.92, 7.54, 5.52], [0.68, 6.96, 8.02], [8.92, 2.93, 0.73], [8.01, 9.56, 1.85], [4.51, 5.43, 10.13], [4.22, 1.35, 2.17], [1.34, 10.73, 6.17], [1.85, 4.51, 11.26], [6.41, 10.36, 10.83], [3.47, 9.68, 10.58], [4.28, 0.81, 10.64], [5.67, 4.53, 7.78], [1.34, 4.53, 8.62], [3.0, 1.37, 4.75], [1.01, 1.81, 10.01], [10.83, 2.87, 8.07], [3.83, 5.86, 1.08], [8.5, 4.22, 7.02], [1.77, 3.92, 2.21], [9.2, 5.8, 11.29]]}}, "density": {"method": "The volume that VASP's r²SCAN gave after the learned potential's quench.", "known_error": "Against 31 measured amorphous metals it was 3% high on average, and its root-mean-square error in a change was 9%.", "g_per_cm3": 17.5}, "resistivity": {"method": "Calculated by the Kubo–Greenwood formula, in r²SCAN without spin, by our plane-wave PAW DFT code, at 500 eV on a shifted 3×3×3 mesh. The formula's delta function is broadened to a half-width of 0.1 eV at 1/e of its height. The conductivity is averaged over the axes. The structure is VASP's relaxed one, with no thermal motion, so the temperature enters only by the Fermi function. Spin–orbit coupling, localisation beyond the cell, and a real sample's impurities, voids and surfaces are left out.", "known_error": "It narrowly missed our bar on 93 measured amorphous metals with under 40% of Mn, Fe and Co. It was about 10% low on average, and the root-mean-square error of the logarithm was 26% (32% among films), against 53% for one constant. By a split made afterwards, the 71 that are based on transition metals give 21% against 28%, with 83% of clearly different pairs in the right order, where our bar is 85%. All ten that measure over 300 µΩ cm came out at 0.4 to 0.7 of that. Only one of the 93 held nitrogen, and none was a boride or phosphide of an early transition metal.", "at_300_k_microohm_cm": 144.0, "at_other_broadenings_microohm_cm": {"0.05 eV": 144.0, "0.2 eV": 148.0, "0.4 eV": 143.0}, "notes_on_the_results": {"cautions": ["Among the checked alloys that were calculated at 100 to 200 µΩ cm, one constant did as well as this method (22%), so a small difference from another such alloy may not be real."]}}, "density_of_states": {"method": "Our sums over the same levels, in r²SCAN without spin, by our plane-wave PAW DFT code, each broadened by exp(−x²/s²) with s = 0.15 eV, and counting both spins.", "known_error": "It wasn't checked against measurements. A measured Sommerfeld coefficient is larger than the bare one, by the electrons' coupling to vibrations and spins.", "at_the_fermi_level_per_ev_and_atom": 0.6}, "run_times": ["r²SCAN ground state and Kubo–Greenwood sums in our DFT code (100 atoms): 295 s on 16 vCPUs (AMD EPYC)."]}